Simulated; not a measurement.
{"film": "amorphous SiO₂ of ordinary density, built by bond switching", "guest": "Be", "method": "Plane-wave PAW DFT in our DFT code, at Γ, in fixed periodic cells with one added atom of the guest. Many starts were proposed by a learned potential, and r²SCAN found every structure here, with a cutoff of 330 eV, coarse grids and a held total spin. Energies are single points at those structures, with a free spin and the program's search for lower electronic states, in r²SCAN, r²SCAN+rVV10 and PBEsol at 570 eV, and in HSE06 and DD-PBE0 at 510 eV. (The cutoffs are smooth, and the program's warnings quote their upper ends, 10% higher.) Another method may prefer another site, spin or path than r²SCAN's. DD-PBE0 is PBE0 with 1/ε∞ of exact exchange, here 0.47. A full shell with a wide gap was tested for a magnetic state only in r²SCAN. There is no spin–orbit coupling, and no thermal or zero-point term. A cell's highest filled and lowest empty Kohn–Sham levels are given where they lie at the guest, shifted for its images, which can put them outside the gap.", "cells": "The film is modelled by 5 periodic cells, with no surface, which were chosen from 12 for a low energy and a wide gap. Each was built from chosen groups, with no dangling bond, by Wooten, Winer and Weaire's bond switching on our own rough springs, at a chosen 2.2 g/cm³, so its chemistry is assumed, and a deposited film has more defects. The learned potential PET-MAD-S 1.6 then relaxed each, with or without a brief anneal, and kept whichever of 50 or more local disturbances lowered it, and r²SCAN+rVV10 relaxed it to zero stress. This record uses 2 of them.", "check_against_measurements": "We found no measured energy of solution or charge level to check these against. Ten ions' bonds in silica, two silicate glasses and As₂Se₃ were a mean of 3.7% from those in X-ray absorption, and mostly too long, which missed our mark of 3%. The measured ions have compensating charges nearby, which these lack, and six are in a glass of another composition.", "known_errors": "Cells scatter by a median 0.14 eV, and in 10 trials another seed's first search moved the stablest energy by a mean of 0.15 eV (each about 6% of a typical one), and at worst by 0.65 eV. In cells four times as large, 9 energies at charge +1 moved by a mean of 0.02 eV (about 1%), 16 at +2 by 0.10 eV (2%), and 10 at higher charges by 0.25 eV (5%), and at worst by 0.53 eV. About a tenth of charged sites have a potential that is centred away from the guest, and can be further off. VASP's r²SCAN, at the same structures, differed from 21 energies of solution by a mean of 0.04 eV (1.5%). A search twice as hard found a site over 0.1 eV lower for 16 of 81 charges, and ended that much higher for 3. Real films have rarer and deeper sites, and other defects, than a few small cells do, and their density may differ.", "film_alone": {"atoms_in_a_cell": {"Si": 36, "O": 72}, "density_g_per_cm3": 2.27, "r²SCAN_permittivity_at_Γ_as_a_median_of_three_cells": {"static": 3.81, "optical": 2.13}, "gap_at_Γ_eV": {"r²SCAN": 6.45, "r²SCAN+rVV10": 6.32, "PBEsol": 5.72, "HSE06": 7.55, "DD-PBE0": 10.63}}, "definitions": "An energy of solution is that of moving one atom from its own crystal (hcp Be, relaxed in each semilocal method on a dense mesh), or from the vacuum, to the lowest site found in a cell. Any electrons go to or from the middle of that method's gap. A real contact sets another Fermi level, and each eV higher adds the charge × 1 eV, so a negative energy needn't mean that the metal dissolves. A charge is the whole cell's, and needn't be the guest's oxidation state. Its images are corrected by Kumagai and Oba's scheme. Charges from 0 to +2 were tried. A learned potential relaxed over 100 starts in a cell, in its voids and its bonds, and at each charge r²SCAN relaxed the lowest few and some others. The guest replaces no atom, so a slow reaction with the film could end lower. A charge has values only if r²SCAN leaves no loose electron, hole or spin in the film in at least half of the cells, though the film's own bonds may take up or give a pair of electrons. A level under 0 or over the gap lies in a band. Two of the film's atoms count as bonded up to 0.33 Å over their covalent radii's sum, unless both are Si, Ge, B or P and they share two or more N, O or C neighbours. A bond is listed as broken or made only if their distance also changes by over 0.5 Å, and a metal's contacts with metals, Si or Ge aren't listed.", "stablest_charge_at_mid-gap": {"r²SCAN": "0", "r²SCAN+rVV10": "0", "PBEsol": "0", "HSE06": "0", "DD-PBE0": "+2"}, "its_mean_energy_of_solution_eV": {"from_its_crystal": {"r²SCAN": 0.55, "r²SCAN+rVV10": 0.51, "PBEsol": 0.47}, "from_the_free_atom": {"r²SCAN": -3.25, "r²SCAN+rVV10": -3.38, "PBEsol": -3.51, "HSE06": -3.1, "DD-PBE0": -3.71}}, "mean_charge_levels_over_the_valence_edge_eV": {"r²SCAN": {"+2/0": 2.86}, "r²SCAN+rVV10": {"+2/0": 2.86}, "PBEsol": {"+2/0": 2.53}, "HSE06": {"+2/0": 3.73}, "DD-PBE0": {"+2/0": 5.7}}, "methods_agree_on": {"the_stablest_charge": false, "the_sign_from_its_crystal": true, "the_sign_from_the_free_atom": true}, "by_charge": {"0": {"mean_from_its_crystal_eV": {"r²SCAN": 0.55, "r²SCAN+rVV10": 0.51, "PBEsol": 0.47}, "mean_from_the_free_atom_eV": {"r²SCAN": -3.25, "r²SCAN+rVV10": -3.38, "PBEsol": -3.51, "HSE06": -3.1, "DD-PBE0": -2.94}, "r²SCAN_lowest_sites": {"cell 1": {"from_its_crystal_eV": 1.01, "film's_bonds_changed": {"broken": {"Si–O": 1}}, "neighbours_Å": "O 1.48, O 1.59, O 1.60", "guest's_Bader_charge_e": 1.77, "cell's_moment_μB": 0, "highest_filled_level": {"over_the_film's_valence_edge_eV": 2.58, "share_on_the_guest": 0.01}, "atoms_within_3.6_Å_of_the_guest_xyz": "O -1.30 0.69 -0.06; O 0.42 -1.52 -0.19; O 1.41 0.59 -0.46; Si 2.01 -1.04 -1.03; O 0.01 0.38 2.47; Si -2.69 0.10 -0.57; Si 2.13 2.05 -0.19; O 1.29 -1.11 -2.54; Si 0.01 -3.10 -0.29; O 0.89 3.02 0.14; O -2.42 -0.76 -1.91; Si -1.28 1.38 2.79; O -3.29 -0.94 0.54; O -1.09 2.74 1.97"}, "cell 2": {"from_its_crystal_eV": 0.09, "film's_bonds_changed": {"broken": {"Si–O": 2}, "made": {"Si–Si": 1}}, "neighbours_Å": "O 1.48, O 1.48, O 1.74", "cell's_moment_μB": 0, "atoms_within_3.6_Å_of_the_guest_xyz": "O 1.26 -0.01 0.76; O -0.19 0.18 -1.46; O -1.44 -0.66 0.72; Si 2.51 -0.93 0.40; Si -0.82 -0.85 -2.51; Si -2.75 -0.79 -0.36; Si -1.39 -1.28 2.30; O 2.34 -1.51 -1.11; O 0.12 -1.77 2.51; O -2.28 -1.23 -1.84; O 0.31 -3.22 0.26; Si 1.01 -2.83 1.68; O -3.52 0.62 -0.33"}}}, "+1": {"mean_from_its_crystal_eV": {"r²SCAN": 1.23, "r²SCAN+rVV10": 1.12, "PBEsol": 1.21}, "mean_from_the_free_atom_eV": {"r²SCAN": -2.57, "r²SCAN+rVV10": -2.77, "PBEsol": -2.78, "HSE06": -2.63, "DD-PBE0": -2.87}, "r²SCAN_lowest_sites": {"cell 1": {"from_its_crystal_eV": 1.36, "charge_correction_in_that_eV": 0.42, "film's_bonds_changed": {"broken": {"Si–O": 1}}, "neighbours_Å": "O 1.49, O 1.74, O 1.76, O 1.76", "guest's_Bader_charge_e": 1.78, "cell's_moment_μB": 1.0, "guest's_Hirshfeld_moment_μB": 0.01, "highest_filled_level": {"over_the_film's_valence_edge_eV": 0.65, "share_on_the_guest": 0.0}, "lowest_empty_level": {"over_the_film's_valence_edge_eV": 3.38, "share_on_the_guest": 0.01}, "atoms_within_3.6_Å_of_the_guest_xyz": "O -1.25 0.60 -0.55; O 0.45 -1.56 -0.63; O 0.02 0.33 1.73; O 1.45 0.54 -0.84; Si 1.72 -0.95 -1.57; Si -1.33 1.32 2.18; Si -2.64 0.07 -1.14; Si 2.16 2.06 -0.68; O 0.87 2.97 -0.39; Si 1.30 0.49 2.82; O -1.14 2.70 1.39; Si -0.01 -3.16 -0.84; O -2.70 0.55 1.90; O 2.65 0.07 2.07; O -3.28 -1.00 -0.07; O 1.27 -1.14 -3.10; O -2.39 -0.76 -2.50"}, "cell 2": {"from_its_crystal_eV": 1.09, "charge_correction_in_that_eV": 0.41, "film's_bonds_changed": "none", "neighbours_Å": "O 1.53, O 1.62, O 1.68, O 1.70", "guest's_Bader_charge_e": 1.77, "cell's_moment_μB": 1.0, "guest's_Hirshfeld_moment_μB": 0.01, "atoms_within_3.6_Å_of_the_guest_xyz": "O -0.67 -1.32 0.38; O 1.47 -0.25 0.64; O -0.01 0.32 -1.65; O -0.58 1.58 0.24; Si -0.42 1.90 -1.41; Si 1.20 -1.96 1.02; Si 2.18 0.82 1.72; Si -2.11 -2.10 0.42; O 1.54 -2.66 -0.42; Si -0.07 -0.51 -3.12; Si -1.57 2.45 1.31; O 1.96 2.29 1.10; O 1.26 0.64 2.99; O -2.51 1.32 1.97; O 0.77 2.86 -1.84; O -0.92 -1.84 -2.91; O -3.12 -1.18 1.30"}}}, "+2": {"mean_from_its_crystal_eV": {"r²SCAN": 1.27, "r²SCAN+rVV10": 1.11, "PBEsol": 1.13}, "mean_from_the_free_atom_eV": {"r²SCAN": -2.52, "r²SCAN+rVV10": -2.77, "PBEsol": -2.85, "HSE06": -3.0, "DD-PBE0": -3.71}, "r²SCAN_lowest_sites": {"cell 1": {"from_its_crystal_eV": 1.39, "charge_correction_in_that_eV": 1.68, "film's_bonds_changed": "none", "neighbours_Å": "O 1.62, O 1.63, O 1.64, O 1.75", "guest's_Bader_charge_e": 1.77, "cell's_moment_μB": 0, "atoms_within_3.6_Å_of_the_guest_xyz": "O -0.21 -1.24 1.02; O -1.29 0.96 0.27; O 1.44 0.77 0.19; O 0.63 -0.75 -1.45; Si 2.08 0.07 -1.22; Si -1.41 -2.27 0.37; Si -2.66 0.38 -0.56; Si 1.47 1.53 1.74; O -2.45 -1.21 -0.30; Si 0.96 -1.33 2.25; Si -1.43 1.94 1.65; O 1.31 0.20 2.64; O 0.12 2.41 1.79; Si -0.13 -2.11 -2.13; O -0.62 -2.96 -0.84; O -2.42 1.10 -1.97; O 2.28 1.19 -2.28; O 2.24 -2.07 1.66; O -1.86 0.95 2.82; O -1.37 -1.48 -2.92; O 3.28 -0.93 -1.03"}, "cell 2": {"from_its_crystal_eV": 1.15, "charge_correction_in_that_eV": 1.7, "film's_bonds_changed": "none", "neighbours_Å": "O 1.61, O 1.61, O 1.64, O 1.82", "guest's_Bader_charge_e": 1.77, "cell's_moment_μB": 0, "atoms_within_3.6_Å_of_the_guest_xyz": "O 0.05 0.18 1.60; O 1.27 0.42 -0.90; O -1.47 0.41 -0.62; O -0.02 -1.80 0.30; Si -0.52 -1.40 1.86; Si 1.36 -0.76 -2.15; O -0.20 -0.79 -2.57; Si -1.71 -0.43 -2.10; Si -2.10 1.91 -0.11; Si 2.51 1.33 -0.18; O 1.88 -2.07 -1.37; Si 1.23 -2.88 -0.12; O -0.95 2.93 -0.56; Si 0.51 1.17 2.91; O -2.09 -1.46 1.92; O -2.25 1.75 1.49; O 1.84 2.61 0.49; O 3.12 0.31 0.89; O -2.45 -1.81 -1.86"}}}}, "doubts": ["Some of these results are doubtful; see the notes after them."], "notes_on_the_results": {"doubts": ["No lower charge than the stablest was tried.", "At charge +1 in cell 2, in PBEsol, an electron lies in the film, away from the guest.", "At charge +1 in cell 2, in r²SCAN, r²SCAN+rVV10, HSE06 and DD-PBE0, much of the spin lies in the film, away from the guest."]}, "run_times": ["the guest's starting places, by geometry alone, 2 runs: 9 to 11 s each on 4 vCPUs (AMD EPYC 9755).", "relaxations with a learned potential, and not DFT, 12 runs (109 atoms): 5 to 19 s each on one shared H100.", "relaxations at each charge, in r²SCAN at the searches' cutoff, in our DFT code, 2 runs (109 atoms): 38 to 48 s each on one H100.", "single points in r²SCAN, then r²SCAN+rVV10, then PBEsol, with the search for lower states, in our DFT code, 8 runs (108 to 109 atoms): 51 to 320 s each on 8 vCPUs (AMD EPYC, AMD EPYC 9755).", "single points in HSE06, then DD-PBE0, with the search for lower states, in our DFT code, 2 runs (108 atoms): 14 to 21 s each on one H200.", "single points in HSE06, then DD-PBE0, with the search for lower states, in our DFT code, 6 runs (109 atoms): 20 to 36 s each on one H100.", "relaxations of the film with the guest taken out, in r²SCAN at the searches' cutoff, in our DFT code, 2 runs (108 atoms): 235 to 288 s each on 4 vCPUs (AMD EPYC 9755).", "relaxations at each charge, in r²SCAN at the searches' cutoff, in our DFT code (109 atoms): 186 s on 4 vCPUs (AMD EPYC 9755).", "single points in r²SCAN, with the search for lower states, in our DFT code (108 atoms): 70 s on 8 vCPUs (AMD EPYC 9755).", "the free atom in r²SCAN, in our DFT code (1 atoms): 161 s on 8 vCPUs (AMD EPYC).", "the free atom in r²SCAN+rVV10, in our DFT code (1 atoms): 165 s on 8 vCPUs (AMD EPYC).", "the free atom in PBEsol, in our DFT code (1 atoms): 28 s on 8 vCPUs (AMD EPYC).", "the free atom in HSE06, in our DFT code (1 atoms): 61 s on 8 vCPUs (AMD EPYC).", "the free atom in DD-PBE0, in our DFT code (1 atoms): 83 s on 8 vCPUs (AMD EPYC).", "the guest's own crystal, relaxed in r²SCAN, in our DFT code (2 atoms): 19 s on 8 vCPUs (AMD EPYC).", "the guest's own crystal, relaxed in r²SCAN+rVV10, in our DFT code (2 atoms): 23 s on 8 vCPUs (AMD EPYC).", "the guest's own crystal, relaxed in PBEsol, in our DFT code (2 atoms): 16 s on 8 vCPUs (AMD EPYC)."]}